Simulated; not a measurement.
{"formula": "NdRh2B2C", "space_group": "I4/mmm", "property": "surface energy and work function", "of": {"face": "(1 1 2)", "termination": "B, with NdRh2C at 0.70 Å beneath it as cut"}, "method": {"name": "r²SCAN on a slab", "program": "our DFT code", "known_error": "In our r²SCAN tests, work functions were 0.2 eV too low on average and up to 0.7 (37 faces of 16 crystals), and five elements' mean surface energies within 21% of measurement; compounds' are untested."}, "notes": ["The surface stress is rough: in our test on one face of a metal, it went from 0.8 to 1.9 N/m with the mesh and the thickness.", "The cut breaks 12.7 Nd–Rh (3.21 Å), 12.7 Rh–B (2.20 Å), 6.3 Nd–C (2.72 Å), 6.3 Nd–Nd (3.84 Å) and 6.3 Rh–Rh (2.72 Å) bonds per nm², besides 19.0 Nd–B (3.10 to 3.65 Å) contacts, for the two new faces together.", "The slab is bare and stoichiometric. A learned potential (PET-OMat) chose its cut and starting positions, from which r²SCAN relaxed it. A reconstruction may have been missed, and no other thickness was tried.", "The remaining notes are on the crystal's structure and ground state.", "Nd is calculated as trivalent, with its 4f electrons held in the core, so their moment and levels are left out. Its PAW file is pslibrary's, regenerated with an added f projector that was set by agreement with VASP."], "values": {"surface_energy_J_per_m2": 1.69, "work_function_eV": 4.09, "tensile_surface_stress_averaged_over_directions_N_per_m": 1.4, "outer_atoms_move_out_from_slab_middle_A": {"B": -0.38}}, "structure": {"cell": {"a": 3.842, "c": 10.289}, "sites": [["Nd", "2a", 0, 0, 0], ["Rh", "4d", 0, 0.5, 0.25], ["B", "4e", 0, 0, 0.3543], ["C", "2b", 0, 0, 0.5]], "relaxed_in": "r²SCAN", "starting_structure": "a calculated one from the Materials Project", "slab": {"atoms": 30, "thickness_A": 12.0, "surface_cell": {"a": 5.43, "b": 5.82, "gamma": 90.0}}}, "ground_state": {"method": "r²SCAN", "program": "our DFT code", "energy_above_hull_meV_per_atom": 0, "magnetic_order_without_4f_moments": "none"}, "run_times": {"this_property": ["The learned potential PET-OMat, first guess at the structure, which DFT may not use (6 atoms): 11 s on 4 vCPUs (AMD EPYC).", "The learned potential PET-OMat, screening and relaxations of candidate slabs, 3 runs (at most 112 atoms): from 41 s (1 face) to 4.6 min (12 faces) on 16 vCPUs, summing to 6.2 min.", "Our DFT code, r²SCAN relaxation in a fixed cell, 4 runs (cell with vacuum): from 16 s (18 atoms, 100 k-points, 5 steps) to 58 s (48 atoms, 35 k-points, 6 steps) on 16 vCPUs (AMD EPYC), summing to 2.3 min.", "Our DFT code, r²SCAN single point, 5 runs: from 20 s (18 atoms, 225 k-points, cell with vacuum) to 86 s (48 atoms, 80 k-points, cell with vacuum) on 16 vCPUs (AMD EPYC), summing to 4.1 min.", "Our DFT code, r²SCAN single point, 3 runs (6 atoms): from 51 s (2,925 k-points) to 77 s (2,700 k-points) on 4 vCPUs (AMD EPYC), summing to 3.2 min.", "Together these used 3.6 vCPU-hours.", "These runs were for 4 cuts of its faces together."]}}